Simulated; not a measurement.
{"step": "SiCl3CH3* → CH3* + SiCl3*", "face": "PtSi(011)", "about": "Part of a network of reactions for the thermal atomic layer deposition of PtSi on itself. The slab was cut from the crystal at rev-vdW-DF2's lattice (a = 5.657, b = 3.626, c = 5.967 Å), and is 8.2 Å thick, with its lowest 50% of atoms held and Si outermost. In rev-vdW-DF2 it had the lowest surface energy of 37 endings of 9 low-index faces that aren't polar, each in its smallest cell, at chemical potentials midway between those of the film's equilibria with its two neighbouring solids. In rev-vdW-DF2's tests of this slab with Cl, CO and an adatom, a finer k-mesh than the energies' moved an energy of adsorption by up to 0.02 eV (1.4%), and more held layers by 0.11 eV (9.7%), where the percentages are of those energies' mean size.", "method": "Plane-wave PAW DFT in our DFT code. rev-vdW-DF2 made the structures and vibrations, from starts that learned potentials proposed, and r²SCAN+rVV10, optB88-vdW and RPBE are single points on those structures. optB88-vdW is close kin to rev-vdW-DF2, so their agreement shows little, and RPBE has no dispersion, so it binds large fragments too weakly. A star marks what is adsorbed. Each fragment is alone in its cell on a clean face, where a film that grows is crowded and rough. Energies are electronic, with no zero-point energy unless they say so. The slab is Pt48Si48, with its lowest 48 atoms held, in a cell of 1.58 nm² by 27.5 Å, with a dipole correction. Its k-mesh is 2×2 shifted for structures and 2×2 shifted for energies, which are extrapolated from a Gaussian smearing of 0.2 eV. Each energy had a search for lower electronic states. rev-vdW-DF2's also tested for a magnet, and the other methods have spin only where it found one. Wavenumbers are with the slab held still, so by the reduced mass the stretch of a bond to one of its atoms is too low, by up to about half where that atom is much the lighter. Reactants and products are each at their lowest found, and apart, from runs that aren't among those timed here. For a metal complex that any cycle doses, a whole silane, H2, O2, O3 and N2O, that is only among the forms in which it lands from the gas. Free molecules and solids were relaxed in rev-vdW-DF2 too, in cells and meshes of their own, and each method has one cutoff for them and the slab. Atoms count as bonded within 1.22 times the sum of their covalent radii plus 0.1 Å, and hollows of different stacking aren't told apart.", "search": "The learned potential PET-MAD began 18 scans and 40 guesses with the bonds half made, and refined the lowest, which it also tried at 24 other places. Another learned potential climbed from 32 copies of the lowest tops. DFT tried 1 of the lowest paths, and a lower one may exist. Moves between sites and conformers are taken to be faster than the step. One calculator jumped between all these structures, which is the likely cause of any warning on its trajectory's energy.", "known_errors": ["Against 15 barriers of small molecules on Ru, Rh, Ir and NiAl, derived from measurements (three are those of functionals that match molecular beams, one of them RPBE), the mean absolute error was 0.41 eV (46% of the mean size) in rev-vdW-DF2, 0.50 (55%) in r²SCAN+rVV10, 0.35 (39%) in optB88-vdW and 0.16 (18%) in RPBE. On average rev-vdW-DF2 put the 7 from the gas 0.56 eV (77%) too low, the 5 splittings on the surface 0.29 eV (31%) too low and the 3 recombinations 0.28 eV (22%) too high. In rev-vdW-DF2, 29 differences between them of over 0.2 eV (0.87 on average) were 58% off, and 86% had the right sign. So rev-vdW-DF2 missed our pass mark (0.2 eV and 25%, with differences under 50% off and 85% right in sign). RPBE met it. Trends between faces are barely tested. No measured case had a halogen, a precursor or a large ligand, or was on Mo or a silicide.", "A random 162 steps were searched again on PET-MAD alone, about three times as hard and from another seed. In rev-vdW-DF2 its top was over 0.1 eV lower (about 14% of a typical barrier) in 24, and that much higher in 11. Only 10 of the lower ones were converged saddles that lead to the products, and those were at most 0.5 eV lower.", "As a test of the program alone, VASP made r²SCAN+rVV10 single points on the same structures for 1099 steps of smaller fragments without spin. Its barriers differed from our DFT code's by a mean 0.004 eV (0.6% of their mean size), and by at most 0.03."], "outcome": "The top is a saddle that was converged on DFT's forces, with a negative curvature along its mode. DFT relaxations from its two sides gave the structures before and after it. Those could stop at 0.05 eV/Å, so either may be a shelf and no true minimum.", "top_above_the_reactants_eV": {"rev-vdW-DF2": 1.63, "r²SCAN+rVV10": 1.6, "optB88-vdW": 1.73, "RPBE": 1.89, "range": "0.29 eV, 17% of their mean size (0.13 eV without RPBE)"}, "top_above_the_free_molecule_eV": {"rev-vdW-DF2": 1.22, "r²SCAN+rVV10": 1.15, "optB88-vdW": 1.2, "RPBE": 2.1, "range": "0.95 eV, 67% of their mean size (0.07 eV without RPBE)", "signs": "agree"}, "reaction_energy_eV": {"rev-vdW-DF2": -1.28, "r²SCAN+rVV10": -1.55, "optB88-vdW": -1.22, "RPBE": -1.11, "range": "0.44 eV, 34% of their mean size (0.33 eV without RPBE)", "signs": "agree"}, "rates": {"about": "By transition-state theory, at kT/h over the highest in free energy of the top and the two sides, with no tunnelling, diffusion or count of equivalent paths. Where two fragments meet, a constant is per site, and is to be multiplied by both coverages. The adsorbate's atoms vibrate harmonically on a rigid slab, with imaginary modes and those under 50 cm⁻¹ raised to that, which understates the entropy of what is loosely bound.", "°C": [200, 300, 400], "forward": {"rev-vdW-DF2_zero_point_change_to_the_top_eV": -0.06, "rev-vdW-DF2_prefactor_over_the_top_at_300_°C_per_s": "9.1e+11", "log10_rate_constant_per_s": {"rev-vdW-DF2": [-4.8, -1.8, 0.3], "r²SCAN+rVV10": [-4.4, -1.5, 0.5], "optB88-vdW": [-5.9, -2.8, -0.5], "RPBE": [-7.5, -4.1, -1.7], "range": [3.1, 2.6, 2.2], "range_without_RPBE": [1.5, 1.3, 1.0]}}, "backward": {"rev-vdW-DF2_zero_point_change_to_the_top_eV": -0.05, "rev-vdW-DF2_prefactor_over_the_top_at_300_°C_per_s": "2.7e+12", "log10_rate_constant_per_s": {"rev-vdW-DF2": [-18.0, -12.7, -8.9], "r²SCAN+rVV10": [-20.6, -14.8, -10.7], "optB88-vdW": [-18.6, -13.2, -9.3], "RPBE": [-19.0, -13.5, -9.6], "range": [2.6, 2.1, 1.8], "range_without_RPBE": [2.6, 2.1, 1.8]}}, "from_the_gas": {"about": "Of an ideal gas that is trapped at every collision, and then either leaves or takes this step, on 15 sites a nm².", "collisions_per_site_and_s_at_10_Pa": [6600.0, 6000.0, 5500.0], "log10_chance_per_collision": {"rev-vdW-DF2": [-17.1, -14.7, -13.0], "r²SCAN+rVV10": [-16.3, -14.1, -12.5], "optB88-vdW": [-17.0, -14.6, -12.9], "RPBE": [-26.6, -22.5, -19.6], "range": [10.3, 8.4, 7.1], "range_without_RPBE": [0.8, 0.6, 0.5]}}}, "in_rev-vdW-DF2": {"apart": {"SiCl3CH3*": "no bond to the slab", "CH3*": "C to 1 Si", "SiCl3*": "Si to 1 Si"}, "along_the_path": {"before": {"eV_against_the_top_on_the_structures_mesh": -1.55, "parting_C1–Si5_Å": 1.85, "bonded": "no bond to the slab"}, "top": {"eV_against_the_top_on_the_structures_mesh": 0.0, "parting_C1–Si5_Å": 2.17, "bonded": "C to 1 Si; Si to 1 Si"}, "after": {"eV_against_the_top_on_the_structures_mesh": -2.87, "parting_C1–Si5_Å": 4.18, "bonded": "C to 1 Si; Si to 1 Si"}}, "at_the_top": {"bonds_to_the_slab_Å": {"C1–Si(s)": [2.29], "Si5–Si(s)": [2.55]}, "own_bonds_Å": {"C1–H2": 1.09, "C1–H3": 1.1, "C1–H4": 1.1, "C1–Si5": 2.17, "Si5–Cl6": 2.11, "Si5–Cl7": 2.13, "Si5–Cl8": 2.11}, "bader_charge_e": -0.26, "bader_charges_e": {"C1": -0.65, "H2": 0.1, "H3": 0.09, "H4": 0.1, "Si5": 2.25, "Cl6": -0.72, "Cl7": -0.71, "Cl8": -0.72}, "work_function_eV": {"clean": 5.07, "with_it": 5.46}, "largest_move_of_a_slab_atom_Å": 0.1, "wavenumbers_cm-1": "486i 19 25 42 69 99 123 163 187 216 241 271 311 402 432 501 662 863 939 1227 1358 2873 3052 3131", "structure_Å": "C1 0.00 0.00 1.99; H2 -0.57 -0.36 2.84; H3 0.79 -0.67 1.62; H4 -0.43 0.85 1.43; Si5 1.65 1.30 2.54; Cl6 1.26 3.36 2.82; Cl7 1.30 0.73 4.56; Cl8 3.65 0.65 2.48; Si(s) -0.64 -0.73 -0.09; Si(s) 1.81 1.79 0.04"}}, "notes": ["SiCl3CH3* is taken as it lands from the gas, with no full bond from its Si to the slab. A form with one may be much lower, and may be the one in which it lands on another face.", "In RPBE the reactant lies above the free molecule at this structure, so that method's rates here mean little."], "run_times": ["a search for a fragment's poses with the learned potential PET-MAD (104 atoms): 552 s on 16 vCPUs (AMD EPYC).", "a search for a step's saddles with the learned potential PET-MAD (104 atoms): 3,808 s on 16 vCPUs (Intel Xeon).", "rev-vdW-DF2 search for a saddle and its ends in our DFT code, with the learned potential PET-MAD choosing the steps (104 atoms): 1,825 s on 16 vCPUs (Intel Xeon).", "rev-vdW-DF2 relaxation of a slab in our DFT code (96 atoms): 43 s on 16 vCPUs (AMD EPYC).", "rev-vdW-DF2 single point on a slab in our DFT code, with a search for lower electronic states, 3 runs (96 to 104 atoms): 36 to 480 s each on 16 vCPUs (AMD EPYC, Intel Xeon).", "r²SCAN+rVV10 single point on a slab in our DFT code, with a search for lower electronic states, 2 runs (96 to 104 atoms): 139 to 338 s each on 16 vCPUs (AMD EPYC, Intel Xeon).", "optB88-vdW single point on a slab in our DFT code, with a search for lower electronic states, 2 runs (96 to 104 atoms): 39 to 47 s each on 16 vCPUs (AMD EPYC).", "RPBE single point on a slab in our DFT code, with a search for lower electronic states, 2 runs (96 to 104 atoms): 25 to 59 s each on 16 vCPUs (AMD EPYC).", "searches for saddles and their ends with a learned potential, and not DFT (104 atoms): 24 s on one shared H100.", "rev-vdW-DF2 force constants of an adsorbate by finite differences in our DFT code, 2 runs (104 atoms): 485 to 709 s each on 16 vCPUs (AMD EPYC, Intel Xeon)."]}